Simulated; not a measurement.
{"series": "recombinative desorption, as the reaction changes (crystal: Ge; face: (001)-2×1; cover of the other sites: none; site: the two atoms of one dimer)", "what_changes": "the reaction", "about": "These values are gathered from the members' own records, and the series may have further members that aren't given here. A pair of members is compared in the methods that have both. The methods disagree on it if two put it in opposite orders, each by more than any stated margin, and it's otherwise too close to tell if one is within that margin. Signs are counted likewise. A percentage is null where the mean size is within the margin. Agreement between methods doesn't show that they're right.", "quantities": [{"quantity": "the barrier from the lowest earlier minimum on the surface to the saddle, in eV", "methods_and_checks": ["Plane-wave PAW DFT on slabs in the DFT code, with no zero-point terms. A learned potential proposed the structures, r²SCAN+rVV10 converged them, and any other method is a single point on those. This sort of step missed our check against measurements. Against 6 measured barriers to the desorption of H₂ from Si, Ge and diamond, and of HCl and HBr from Ge, with zero-point terms added and the lowest of our mechanisms for each, r²SCAN+rVV10 was off by 0.33 eV on average (15% of their mean size), and too high in 4. On the same structures the error was 0.34 eV (15%) in HSE06-D3(BJ), 0.43 eV (19%) in rev-vdW-DF2, 0.49 eV (21%) in RPBE. Of 8 differences over 0.3 eV between those cases, r²SCAN+rVV10 had the right sign in 8, and was off by 0.63 eV (39%) on average. Most of the references rest on desorption peaks with an assumed prefactor, and are uncertain by about 15%. The largest misses, on diamond, are each for one mechanism. RPBE has no dispersion term, so can put a state that dispersion binds, as it does a large adsorbed molecule, far too high. The methods' agreement is therefore also counted without it."], "members": [{"member": "Br* + H* → HBr(g), at the two atoms of one dimer (Ge–Br and Ge–H)", "note": "The path rises with no saddle."}, {"member": "CH₃* + H* → CH₄(g), at the two atoms of one dimer (Ge–CH₃ and Ge–H)", "note": "Only a later part of the step has a saddle."}, {"member": "Cl* + H* → HCl(g), at the two atoms of one dimer (Ge–Cl and Ge–H)", "r²SCAN+rVV10": 1.64, "HSE06-D3(BJ)": 1.63, "rev-vdW-DF2": 1.39, "RPBE": 1.41}, {"member": "F* + H* → HF(g), at the two atoms of one dimer (Ge–F and Ge–H)", "r²SCAN+rVV10": 1.69, "HSE06-D3(BJ)": 1.73, "rev-vdW-DF2": 1.47, "RPBE": 1.53}, {"member": "H* + H* → H₂(g), at the two atoms of one dimer (Ge–H and Ge–H)", "note": "Its own record lists a doubt.", "r²SCAN+rVV10": 1.97, "HSE06-D3(BJ)": 1.98, "rev-vdW-DF2": 1.7, "RPBE": 1.74}, {"member": "I* + H* → HI(g), at the two atoms of one dimer (Ge–I and Ge–H)", "note": "The path rises with no saddle."}], "agreement": {"margin": 0.03, "all methods but RPBE": {"on_each_member's_sign": {"agree": 3, "disagree": 0}, "on_each_pair's_order": {"agree": 3, "disagree": 0}}, "all methods": {"on_each_member's_sign": {"agree": 3, "disagree": 0}, "on_each_pair's_order": {"agree": 3, "disagree": 0}}, "HSE06-D3(BJ) against r²SCAN+rVV10": {"on_each_member's_sign": {"agree": 3, "disagree": 0}, "on_each_pair's_order": {"agree": 3, "disagree": 0}, "mean_difference": 0.0133, "mean_absolute_difference_as_percent_of_the_mean_size": 1.1, "mean_absolute_difference_in_changes_between_members_as_percent_of_their_mean_size": 15.2}, "rev-vdW-DF2 against r²SCAN+rVV10": {"on_each_member's_sign": {"agree": 3, "disagree": 0}, "on_each_pair's_order": {"agree": 3, "disagree": 0}, "mean_difference": -0.247, "mean_absolute_difference_as_percent_of_the_mean_size": 14.0, "mean_absolute_difference_in_changes_between_members_as_percent_of_their_mean_size": 15.2}, "RPBE against r²SCAN+rVV10": {"on_each_member's_sign": {"agree": 3, "disagree": 0}, "on_each_pair's_order": {"agree": 3, "disagree": 0}, "mean_difference": -0.207, "mean_absolute_difference_as_percent_of_the_mean_size": 11.7, "mean_absolute_difference_in_changes_between_members_as_percent_of_their_mean_size": 21.2}}}, {"quantity": "the largest rise on the whole way from the reactants to the products, any desorption included, in eV", "methods_and_checks": ["Plane-wave PAW DFT on slabs in the DFT code, with no zero-point terms. A learned potential proposed the structures, r²SCAN+rVV10 converged them, and any other method is a single point on those. This sort of step missed our check against measurements. Against 6 measured barriers to the desorption of H₂ from Si, Ge and diamond, and of HCl and HBr from Ge, with zero-point terms added and the lowest of our mechanisms for each, r²SCAN+rVV10 was off by 0.33 eV on average (15% of their mean size), and too high in 4. On the same structures the error was 0.34 eV (15%) in HSE06-D3(BJ), 0.43 eV (19%) in rev-vdW-DF2, 0.49 eV (21%) in RPBE. Of 8 differences over 0.3 eV between those cases, r²SCAN+rVV10 had the right sign in 8, and was off by 0.63 eV (39%) on average. Most of the references rest on desorption peaks with an assumed prefactor, and are uncertain by about 15%. The largest misses, on diamond, are each for one mechanism. RPBE has no dispersion term, so can put a state that dispersion binds, as it does a large adsorbed molecule, far too high. The methods' agreement is therefore also counted without it."], "members": [{"member": "Br* + H* → HBr(g), at the two atoms of one dimer (Ge–Br and Ge–H)", "note": "No saddle was found.", "r²SCAN+rVV10": 2.11, "HSE06-D3(BJ)": 2.1, "rev-vdW-DF2": 1.74, "RPBE": 1.44}, {"member": "CH₃* + H* → CH₄(g), at the two atoms of one dimer (Ge–CH₃ and Ge–H)", "note": "Only a later part of the step has a saddle."}, {"member": "Cl* + H* → HCl(g), at the two atoms of one dimer (Ge–Cl and Ge–H)", "r²SCAN+rVV10": 1.95, "HSE06-D3(BJ)": 1.9, "rev-vdW-DF2": 1.59, "RPBE": 1.41}, {"member": "F* + H* → HF(g), at the two atoms of one dimer (Ge–F and Ge–H)", "r²SCAN+rVV10": 1.69, "HSE06-D3(BJ)": 1.73, "rev-vdW-DF2": 1.47, "RPBE": 1.53}, {"member": "H* + H* → H₂(g), at the two atoms of one dimer (Ge–H and Ge–H)", "note": "Its own record lists a doubt.", "r²SCAN+rVV10": 1.97, "HSE06-D3(BJ)": 1.98, "rev-vdW-DF2": 1.7, "RPBE": 1.74}, {"member": "I* + H* → HI(g), at the two atoms of one dimer (Ge–I and Ge–H)", "note": "No saddle was found. Its own record lists a doubt.", "r²SCAN+rVV10": 2.24, "HSE06-D3(BJ)": 2.28, "rev-vdW-DF2": 1.86, "RPBE": 1.51}], "agreement": {"margin": 0.03, "all methods but RPBE": {"on_each_member's_sign": {"agree": 5, "disagree": 0}, "on_each_pair's_order": {"agree": 9, "disagree": 0, "too_close_to_tell": 1}}, "all methods": {"on_each_member's_sign": {"agree": 5, "disagree": 0}, "on_each_pair's_order": {"agree": 3, "disagree": 4, "too_close_to_tell": 3}}, "HSE06-D3(BJ) against r²SCAN+rVV10": {"on_each_member's_sign": {"agree": 5, "disagree": 0}, "on_each_pair's_order": {"agree": 9, "disagree": 0, "too_close_to_tell": 1}, "mean_difference": 0.006, "mean_absolute_difference_as_percent_of_the_mean_size": 1.5, "mean_absolute_difference_in_changes_between_members_as_percent_of_their_mean_size": 18.3}, "rev-vdW-DF2 against r²SCAN+rVV10": {"on_each_member's_sign": {"agree": 5, "disagree": 0}, "on_each_pair's_order": {"agree": 9, "disagree": 0, "too_close_to_tell": 1}, "mean_difference": -0.32, "mean_absolute_difference_as_percent_of_the_mean_size": 16.1, "mean_absolute_difference_in_changes_between_members_as_percent_of_their_mean_size": 33.3}, "RPBE against r²SCAN+rVV10": {"on_each_member's_sign": {"agree": 5, "disagree": 0}, "on_each_pair's_order": {"agree": 3, "disagree": 4, "too_close_to_tell": 3}, "mean_difference": -0.466, "mean_absolute_difference_as_percent_of_the_mean_size": 23.4, "mean_absolute_difference_in_changes_between_members_as_percent_of_their_mean_size": 125.4}}}, {"quantity": "the reaction energy, in eV", "methods_and_checks": ["Plane-wave PAW DFT on slabs in the DFT code, with no zero-point terms. A learned potential proposed the structures, r²SCAN+rVV10 converged them, and any other method is a single point on those. This sort of step missed our check against measurements. Against 6 measured barriers to the desorption of H₂ from Si, Ge and diamond, and of HCl and HBr from Ge, with zero-point terms added and the lowest of our mechanisms for each, r²SCAN+rVV10 was off by 0.33 eV on average (15% of their mean size), and too high in 4. On the same structures the error was 0.34 eV (15%) in HSE06-D3(BJ), 0.43 eV (19%) in rev-vdW-DF2, 0.49 eV (21%) in RPBE. Of 8 differences over 0.3 eV between those cases, r²SCAN+rVV10 had the right sign in 8, and was off by 0.63 eV (39%) on average. Most of the references rest on desorption peaks with an assumed prefactor, and are uncertain by about 15%. The largest misses, on diamond, are each for one mechanism. RPBE has no dispersion term, so can put a state that dispersion binds, as it does a large adsorbed molecule, far too high. The methods' agreement is therefore also counted without it."], "members": [{"member": "Br* + H* → HBr(g), at the two atoms of one dimer (Ge–Br and Ge–H)", "r²SCAN+rVV10": 2.11, "HSE06-D3(BJ)": 2.1, "rev-vdW-DF2": 1.74, "RPBE": 1.44}, {"member": "CH₃* + H* → CH₄(g), at the two atoms of one dimer (Ge–CH₃ and Ge–H)", "note": "Its own record lists a doubt.", "r²SCAN+rVV10": 0.89, "HSE06-D3(BJ)": 0.85, "rev-vdW-DF2": 0.51, "RPBE": 0.2}, {"member": "Cl* + H* → HCl(g), at the two atoms of one dimer (Ge–Cl and Ge–H)", "r²SCAN+rVV10": 1.95, "HSE06-D3(BJ)": 1.9, "rev-vdW-DF2": 1.59, "RPBE": 1.29}, {"member": "F* + H* → HF(g), at the two atoms of one dimer (Ge–F and Ge–H)", "r²SCAN+rVV10": 1.63, "HSE06-D3(BJ)": 1.43, "rev-vdW-DF2": 1.24, "RPBE": 1.02}, {"member": "H* + H* → H₂(g), at the two atoms of one dimer (Ge–H and Ge–H)", "note": "Its own record lists a doubt.", "r²SCAN+rVV10": 1.23, "HSE06-D3(BJ)": 1.2, "rev-vdW-DF2": 0.82, "RPBE": 0.68}, {"member": "I* + H* → HI(g), at the two atoms of one dimer (Ge–I and Ge–H)", "note": "Its own record lists a doubt.", "r²SCAN+rVV10": 2.24, "HSE06-D3(BJ)": 2.28, "rev-vdW-DF2": 1.86, "RPBE": 1.51}], "agreement": {"margin": 0.03, "all methods but RPBE": {"on_each_member's_sign": {"agree": 6, "disagree": 0}, "on_each_pair's_order": {"agree": 15, "disagree": 0}}, "all methods": {"on_each_member's_sign": {"agree": 6, "disagree": 0}, "on_each_pair's_order": {"agree": 15, "disagree": 0}}, "HSE06-D3(BJ) against r²SCAN+rVV10": {"on_each_member's_sign": {"agree": 6, "disagree": 0}, "on_each_pair's_order": {"agree": 15, "disagree": 0}, "mean_difference": -0.0483, "mean_absolute_difference_as_percent_of_the_mean_size": 3.7, "mean_absolute_difference_in_changes_between_members_as_percent_of_their_mean_size": 13.7}, "rev-vdW-DF2 against r²SCAN+rVV10": {"on_each_member's_sign": {"agree": 6, "disagree": 0}, "on_each_pair's_order": {"agree": 15, "disagree": 0}, "mean_difference": -0.382, "mean_absolute_difference_as_percent_of_the_mean_size": 22.8, "mean_absolute_difference_in_changes_between_members_as_percent_of_their_mean_size": 3.2}, "RPBE against r²SCAN+rVV10": {"on_each_member's_sign": {"agree": 6, "disagree": 0}, "on_each_pair's_order": {"agree": 15, "disagree": 0}, "mean_difference": -0.652, "mean_absolute_difference_as_percent_of_the_mean_size": 38.9, "mean_absolute_difference_in_changes_between_members_as_percent_of_their_mean_size": 11.8}}}]}